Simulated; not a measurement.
{"formula": "Rb2ZnBr4", "space_group": "P2_1/c", "property": "Bader charges", "method": {"name": "r²SCAN+rVV10, with Bader's analysis of the density", "program": "our DFT code", "known_error": "In our tests on over 100 crystals, our DFT code's and VASP's mean charges of an element differed by 0.01 e in the median, and by about 0.3 e at most, in perchlorates, where our DFT code's match a calculation with all the electrons."}, "notes": ["A Bader charge is not an oxidation state: in a salt it's usually smaller, and in an alloy it also counts how the atoms share the space.", "Our own script averages the atoms' charges, and gives any maximum of the density on a bond between two like atoms of a non-metal or metalloid to those atoms.", "The remaining notes are on the crystal's structure and ground state.", "The gap of a halide in r²SCAN+rVV10 is typically 25 to 35% too narrow, by our tests."], "structure": {"cell": {"a": 7.487, "b": 9.576, "c": 15.439, "beta": 120.88}, "sites": [["Rb", "4e", 0.1035, 0.0104, 0.3253], ["Rb", "4e", 0.3409, 0.1186, 0.1065], ["Zn", "4e", 0.3272, 0.7246, 0.0777], ["Br", "4e", 0.1012, 0.6875, 0.6332], ["Br", "4e", 0.2169, 0.6691, 0.4165], ["Br", "4e", 0.344, 0.0241, 0.5813], ["Br", "4e", 0.3304, 0.1897, 0.8041]], "relaxed_in": "r²SCAN+rVV10", "starting_structure": "a calculated one from the Materials Project"}, "values": {"mean_charges_e": {"Rb": 0.86, "Zn": 1.0, "Br": -0.68}, "mean_basin_volumes_Å3": {"Rb": 29.2, "Zn": 13.4, "Br": 41.4}}, "ground_state": {"method": "r²SCAN+rVV10", "program": "our DFT code", "energy_above_hull_meV_per_atom": 0, "magnetic_order": "none"}, "run_times": {"this_property": ["Our DFT code, r²SCAN+rVV10 single point with Bader charges (28 atoms, 40 k-points): 31 s on 16 vCPUs (AMD EPYC)."]}}